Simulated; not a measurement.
{"step": "SiHN(CH3)2* → SiN(CH3)2* + H*", "face": "δ-Ni₂Si(100)", "about": "Part of a network of reactions for the thermal atomic layer deposition of Ni2Si on itself. The slab was cut from the crystal at rev-vdW-DF2's lattice (a = 5.016, b = 3.715, c = 7.040 Å), and is 6.9 Å thick, with its lowest 44% of atoms held and Ni outermost. In rev-vdW-DF2 it had the lowest surface energy, by only 1 to 3%, of 57 endings of 9 low-index faces that aren't polar, each in its smallest cell, at chemical potentials midway between those of the film's equilibria with its two neighbouring solids. In rev-vdW-DF2's tests of this slab with Cl, CO and an adatom, a finer k-mesh than the energies' moved an energy of adsorption by up to 0.007 eV (0.5%), a wider cell (where the site was the same) by 0.009 eV (0.7%), and more held layers by 0.07 eV (5.0%), where the percentages are of those energies' mean size. The film is taken to be this form of the crystal, though it may grow in another, or be amorphous.", "method": "Plane-wave PAW DFT in our DFT code. rev-vdW-DF2 made the structures and vibrations, from starts that learned potentials proposed, and r²SCAN+rVV10, optB88-vdW and RPBE are single points on those structures. optB88-vdW is close kin to rev-vdW-DF2, so their agreement shows little, and RPBE has no dispersion, so it binds large fragments too weakly. A star marks what is adsorbed. Each fragment is alone in its cell on a clean face, where a film that grows is crowded and rough. Energies are electronic, with no zero-point energy unless they say so. The slab is Ni48Si24, with its lowest 32 atoms held, in a cell of 1.05 nm² by 25 Å, with a dipole correction. Its k-mesh is 2×2 shifted for structures and 3×3 for energies, which are extrapolated from a Gaussian smearing of 0.2 eV. Each energy had a search for lower electronic states. rev-vdW-DF2's also tested for a magnet, and the other methods have spin only where it found one. Wavenumbers are with the slab held still, so by the reduced mass the stretch of a bond to one of its atoms is too low, by up to about half where that atom is much the lighter. Reactants and products are each at their lowest found, and apart, from runs that aren't among those timed here. Atoms count as bonded within 1.22 times the sum of their covalent radii plus 0.1 Å, and hollows of different stacking aren't told apart.", "search": "The learned potential PET-MAD began 18 scans and 40 guesses with the bonds half made, and refined the lowest, which it also tried at 24 other places. Another learned potential climbed from 32 copies of the lowest tops. DFT tried 3 of the lowest paths, and a lower one may exist. Moves between sites and conformers are taken to be faster than the step. One calculator jumped between all these structures, which is the likely cause of any warning on its trajectory's energy.", "known_errors": ["Against 15 barriers of small molecules on Ru, Rh, Ir and NiAl, derived from measurements (three are those of functionals that match molecular beams, one of them RPBE), the mean absolute error was 0.41 eV (46% of the mean size) in rev-vdW-DF2, 0.50 (55%) in r²SCAN+rVV10, 0.35 (39%) in optB88-vdW and 0.16 (18%) in RPBE. On average rev-vdW-DF2 put the 7 from the gas 0.56 eV (77%) too low, the 5 splittings on the surface 0.29 eV (31%) too low and the 3 recombinations 0.28 eV (22%) too high. In rev-vdW-DF2, 29 differences between them of over 0.2 eV (0.87 on average) were 58% off, and 86% had the right sign. So rev-vdW-DF2 missed our pass mark (0.2 eV and 25%, with differences under 50% off and 85% right in sign). RPBE met it. Trends between faces are barely tested. No measured case had a halogen, a precursor or a large ligand, or was on Mo or a silicide.", "A random 162 steps were searched again on PET-MAD alone, about three times as hard and from another seed. In rev-vdW-DF2 its top was over 0.1 eV lower (about 14% of a typical barrier) in 24, and that much higher in 11. Only 10 of the lower ones were converged saddles that lead to the products, and those were at most 0.5 eV lower.", "As a test of the program alone, VASP made r²SCAN+rVV10 single points on the same structures for 1099 steps of smaller fragments without spin. Its barriers differed from our DFT code's by a mean 0.004 eV (0.6% of their mean size), and by at most 0.03."], "outcome": "The top is a saddle that was converged on DFT's forces, with a negative curvature along its mode. DFT relaxations from its two sides gave the structures before and after it. Those could stop at 0.05 eV/Å, so either may be a shelf and no true minimum.", "top_above_the_reactants_eV": {"rev-vdW-DF2": 0.27, "r²SCAN+rVV10": 0.32, "optB88-vdW": 0.3, "RPBE": 0.22, "range": "0.10 eV, 36% of their mean size (0.05 eV without RPBE)"}, "reaction_energy_eV": {"rev-vdW-DF2": 0.23, "r²SCAN+rVV10": 0.28, "optB88-vdW": 0.25, "RPBE": 0.18, "range": "0.10 eV, 43% of their mean size (0.05 eV without RPBE)", "signs": "agree"}, "rates": {"about": "By transition-state theory, at kT/h over the highest in free energy of the top and the two sides, with no tunnelling, diffusion or count of equivalent paths. Where two fragments meet, a constant is per site, and is to be multiplied by both coverages. The adsorbate's atoms vibrate harmonically on a rigid slab, with imaginary modes and those under 50 cm⁻¹ raised to that, which understates the entropy of what is loosely bound.", "°C": [200, 300, 400], "forward": {"rev-vdW-DF2_zero_point_change_to_the_top_eV": -0.06, "rev-vdW-DF2_prefactor_over_the_top_at_300_°C_per_s": "1.5e+13", "log10_rate_constant_per_s": {"rev-vdW-DF2": [10.9, 11.4, 11.7], "r²SCAN+rVV10": [10.4, 11.0, 11.4], "optB88-vdW": [10.6, 11.1, 11.5], "RPBE": [11.4, 11.8, 12.1], "range": [1.0, 0.8, 0.7], "range_without_RPBE": [0.5, 0.4, 0.3]}}, "backward": {"rev-vdW-DF2_zero_point_change_to_the_top_eV": -0.03, "rev-vdW-DF2_prefactor_over_the_top_at_300_°C_per_s": "7.2e+12", "log10_rate_constant_per_s": {"rev-vdW-DF2": [12.7, 12.8, 12.8], "r²SCAN+rVV10": [12.7, 12.8, 12.8], "optB88-vdW": [12.6, 12.7, 12.8], "RPBE": [12.6, 12.7, 12.8], "range": [0.1, 0.1, 0.0], "range_without_RPBE": [0.1, 0.1, 0.0]}}}, "in_rev-vdW-DF2": {"apart": {"SiHN(CH3)2*": "Si to 3 Ni and 1 Si; H to 1 Ni", "SiN(CH3)2*": "Si to 3 Ni and 1 Si", "H*": "H to 2 Ni"}, "along_the_path": {"before": {"eV_against_the_top_on_the_structures_mesh": -0.26, "parting_Si10–H11_Å": 1.7, "bonded": "Si to 3 Ni and 1 Si; H to 1 Ni"}, "top": {"eV_against_the_top_on_the_structures_mesh": 0.0, "parting_Si10–H11_Å": 2.37, "bonded": "Si to 3 Ni and 1 Si; H to 1 Ni"}, "after": {"eV_against_the_top_on_the_structures_mesh": -0.11, "parting_Si10–H11_Å": 2.88, "bonded": "Si to 3 Ni; H to 2 Ni"}}, "at_the_top": {"bonds_to_the_slab_Å": {"Si10–Ni(s)": [2.21, 2.21, 2.55], "Si10–Si(s)": [2.89], "H11–Ni(s)": [1.52]}, "own_bonds_Å": {"C1–N5": 1.46, "N5–C6": 1.46, "N5–Si10": 1.71}, "bader_charge_e": 0.41, "bader_charges_e": {"C1": 0.34, "N5": -1.45, "C6": 0.34, "Si10": 1.28}, "work_function_eV": {"clean": 4.95, "with_it": 4.39}, "d_band_centre_of_the_bonded_atoms_when_clean_eV": -1.52, "largest_move_of_a_slab_atom_Å": 0.32, "wavenumbers_cm-1": "484i 48 70 95 129 181 206 216 234 297 345 379 388 674 972 1042 1073 1122 1151 1265 1389 1413 1422 1435 1437 1460 1743 2891 2895 2942 2947 3012 3016", "structure_Å": "C1 0.00 0.00 3.00; H2 -0.77 -0.77 2.82; H3 0.10 0.14 4.09; H4 -0.34 0.94 2.56; N5 1.27 -0.41 2.41; C6 1.82 -1.62 3.00; H7 1.95 -1.51 4.09; H8 1.15 -2.48 2.81; H9 2.80 -1.85 2.55; Si10 2.00 0.44 1.12; H11 4.36 0.59 1.22; Ni(s) 1.83 0.24 -1.42; Si(s) 3.38 1.94 -0.93; Ni(s) 3.82 -0.26 0.07; Ni(s) 1.18 2.16 0.00"}}, "run_times": ["a search for a fragment's poses with the learned potential PET-MAD (83 atoms): 906 s on 16 vCPUs (Intel Xeon).", "a search for a step's saddles with the learned potential PET-MAD (83 atoms): 740 s on 16 vCPUs (Intel Xeon).", "rev-vdW-DF2 search for a saddle and its ends in our DFT code, with the learned potential PET-MAD choosing the steps, 2 runs (83 atoms): 318 to 408 s each on 16 vCPUs (AMD EPYC).", "rev-vdW-DF2 relaxation of a slab in our DFT code (72 atoms): 23 s on 16 vCPUs (AMD EPYC).", "rev-vdW-DF2 single point on a slab in our DFT code, with a search for lower electronic states, 3 runs (72 to 83 atoms): 17 to 368 s each on 16 vCPUs (AMD EPYC, Intel Xeon).", "r²SCAN+rVV10 single point on a slab in our DFT code, with a search for lower electronic states, 2 runs (72 to 83 atoms): 100 to 151 s each on 16 vCPUs (AMD EPYC).", "optB88-vdW single point on a slab in our DFT code, with a search for lower electronic states, 2 runs (72 to 83 atoms): 37 to 49 s each on 16 vCPUs (AMD EPYC).", "RPBE single point on a slab in our DFT code, with a search for lower electronic states, 2 runs (72 to 83 atoms): 30 to 98 s each on 16 vCPUs (AMD EPYC, Intel Xeon).", "searches for saddles and their ends with a learned potential, and not DFT (83 atoms): 9 s on one shared H100.", "rev-vdW-DF2 force constants of an adsorbate by finite differences in our DFT code, 2 runs (83 atoms): 628 to 742 s each on 16 vCPUs (Intel Xeon)."]}